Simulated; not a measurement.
{"material": "amorphous Al₂Ba₂O₅ on Ge", "family": "amorphous insulators on silicon, germanium and other cubic channels", "design": {"channel": "Ge", "host": "Ba", "guest": "Al", "share": 0.5, "nitrogen": 0}, "what": "one cell of amorphous Al₂Ba₂O₅", "formula": "Al24Ba24O60", "method": "Quenched from the melt with the learned potential PET-MAD, which also gave the vibrations, and relaxed with its cell in r²SCAN (our DFT code). The gap with vibrations is from one snapshot, so its difference from the gap at rest is noisy. A gap is at Γ. It passes over one filled level for every 20 anions, and up to as many empty ones that are spread over fewer than ten atoms. Our DFT code is version 0.2.0, and VASP is version 6.6.1, in our patched build r10. PET-MAD gives forces in two ways, as the gradient of its energy and by a quicker direct prediction, which needn't agree with it. This cell was quenched with the gradient, and the glasses in the method's own check against measurements with the direct forces. The optical permittivity is from r²SCAN in VASP.", "check_against_measurements": {"summary": "This method failed its check, against internal photoemission from one group on 12 channels and photoemission from seven groups on silicon. Between channels, a change in the insulator's conduction edge over the channel's valence edge was 0.68 eV off (root mean square), where 0.5 was allowed and predicting no change gives 0.70. A change of insulator was 0.69 eV off for electrons, against 0.64, and 0.87 for holes, against 0.92. Without silica, both were about twice as far off as predicting no change. Against internal photoemission, the conduction edges of insulators other than silica lay 0.5 eV too low on silicon, on average, and 0.5 eV too high on germanium. Barriers for holes were 0.7 eV too high on average, and Al₂O₃'s and HfO₂'s on silicon 0.9 to 2.3 eV too high. Nine of the alloy channels weren't compared, SiGe among them. The channel's gap, which the barrier for electrons subtracts, is unchecked, as are the density, the permittivity and the bonds.", "properties": {}}, "caveats": ["By our own rule, a cell is partly crystallised if its cations' strongest Bragg peak is over half a perfect crystal's. Glassy ones have 0.15 to 0.4 of it, and some lie between.", "The hybrid's gaps of these glasses can miss those of real films by about 2 eV either way. Silica's is 9.9 eV against a measured 8.9 (Afanas'ev and Stesmans, 2000)."], "quench_ps": 14.1, "partly_crystallised": false, "density_g_cm3": 4.363, "optical_permittivity_zz": 3.014, "gap_ev": {"r2scan": 3.718, "hse06": 4.66, "dielectric_dependent_pbe0": 6.122, "dielectric_dependent_pbe0_with_vibrations": 5.977}, "cations": {"Al": {"anions_around": 4.0, "median_bond_angstrom": 1.767}, "Ba": {"anions_around": 5.958, "median_bond_angstrom": 2.744}}, "largest_force_left_ev_angstrom": 0.018, "structure_from_learned_potential": {"lattice_angstrom": [[12.35, 0.0, 0.0], [0.0, 12.35, 0.0], [0.0, 0.0, 12.35]], "sites_fractional": [["O", 0.066, 0.6447, 0.3381], ["Al", 0.1562, 0.91, 0.1108], ["O", 0.166, 0.4645, 0.248], ["O", 0.6776, 0.4301, 0.5052], ["Al", 0.1657, 0.488, 0.109], ["Al", 0.6845, 0.602, 0.9957], ["O", 0.1358, 0.2186, 0.8478], ["Ba", 0.9501, 0.2703, 0.3959], ["Al", 0.4637, 0.9003, 0.7218], ["O", 0.6663, 0.2522, 0.0151], ["O", 0.3534, 0.8221, 0.6859], ["Ba", 0.1892, 0.4296, 0.853], ["Al", 0.95, 0.8309, 0.7445], ["Ba", 0.4595, 0.6521, 0.1958], ["O", 0.941, 0.8549, 0.8825], ["O", 0.9567, 0.9628, 0.6896], ["Al", 0.3266, 0.8668, 0.2967], ["Al", 0.7227, 0.1542, 0.9279], ["O", 0.7826, 0.848, 0.1449], ["O", 0.8202, 0.0824, 0.0007], ["O", 0.5083, 0.3139, 0.1858], ["O", 0.7767, 0.5985, 0.1095], ["O", 0.0882, 0.4316, 0.4578], ["O", 0.0696, 0.7715, 0.6869], ["O", 0.3763, 0.6686, 0.9987], ["Al", 0.5053, 0.0832, 0.8112], ["Ba", 0.3745, 0.188, 0.6131], ["Ba", 0.4785, 0.65, 0.8309], ["O", 0.5111, 0.0304, 0.6717], ["O", 0.2741, 0.7324, 0.2909], ["O", 0.7957, 0.1345, 0.5683], ["O", 0.0509, 0.4601, 0.0314], ["O", 0.9555, 0.6144, 0.8062], ["Al", 0.3982, 0.4741, 0.6296], ["Ba", 0.1761, 0.2083, 0.0763], ["Ba", 0.2103, 0.9044, 0.8046], ["Ba", 0.9421, 0.75, 0.4787], ["O", 0.1691, 0.6663, 0.8728], ["O", 0.8416, 0.3571, 0.6261], ["O", 0.7804, 0.2023, 0.7986], ["Ba", 0.2008, 0.0765, 0.3714], ["O", 0.6702, 0.7126, 0.2931], ["Al", 0.2421, 0.6999, 0.9935], ["Ba", 0.9654, 0.6714, 0.013], ["O", 0.2912, 0.4983, 0.5394], ["O", 0.4693, 0.2169, 0.7995], ["O", 0.7587, 0.6668, 0.8944], ["O", 0.8364, 0.5857, 0.4971], ["Ba", 0.9812, 0.067, 0.8858], ["Al", 0.145, 0.7072, 0.2365], ["O", 0.7341, 0.302, 0.2412], ["Ba", 0.2771, 0.7248, 0.524], ["Al", 0.8216, 0.6419, 0.7712], ["Al", 0.6355, 0.2474, 0.1558], ["O", 0.7421, 0.5512, 0.6957], ["O", 0.468, 0.3661, 0.5555], ["Al", 0.1618, 0.4487, 0.5761], ["Ba", 0.6455, 0.9267, 0.3049], ["O", 0.5807, 0.8212, 0.7283], ["Al", 0.0587, 0.5003, 0.3354], ["O", 0.2287, 0.8418, 0.0081], ["O", 0.6157, 0.716, 0.0577], ["Ba", 0.7409, 0.5118, 0.3095], ["Ba", 0.722, 0.9732, 0.6867], ["O", 0.5126, 0.511, 0.3634], ["O", 0.9838, 0.1847, 0.6713], ["O", 0.6036, 0.5017, 0.9416], ["Ba", 0.4226, 0.9574, 0.0609], ["Al", 0.7913, 0.4804, 0.58], ["O", 0.3825, 0.1898, 0.3457], ["O", 0.1613, 0.0876, 0.6432], ["Al", 0.1218, 0.2142, 0.709], ["O", 0.7788, 0.909, 0.4905], ["O", 0.3927, 0.4626, 0.7681], ["O", 0.1836, 0.3214, 0.6421], ["Al", 0.446, 0.1854, 0.2176], ["Al", 0.8452, 0.2255, 0.6709], ["Ba", 0.3402, 0.4004, 0.3407], ["Al", 0.0242, 0.0559, 0.6107], ["Al", 0.7186, 0.7243, 0.1622], ["Al", 0.0836, 0.6468, 0.7575], ["O", 0.2982, 0.9119, 0.4272], ["O", 0.0728, 0.8203, 0.1849], ["O", 0.0896, 0.0177, 0.0511], ["Ba", 0.6455, 0.2239, 0.4111], ["Al", 0.5445, 0.4746, 0.4933], ["O", 0.626, 0.0581, 0.8815], ["O", 0.7957, 0.0888, 0.3485], ["Ba", 0.7326, 0.8734, 0.9475], ["O", 0.5015, 0.5717, 0.5929], ["O", 0.172, 0.6366, 0.1077], ["O", 0.4182, 0.9712, 0.8446], ["O", 0.938, 0.4447, 0.2879], ["Al", 0.8412, 0.0352, 0.4684], ["Ba", 0.9152, 0.0174, 0.1818], ["O", 0.1274, 0.5453, 0.6729], ["O", 0.8317, 0.7661, 0.6941], ["O", 0.0297, 0.1957, 0.2271], ["Ba", 0.4505, 0.347, 0.9841], ["O", 0.5787, 0.122, 0.2133], ["O", 0.3697, 0.1523, 0.104], ["Ba", 0.9015, 0.3447, 0.1123], ["Ba", 0.659, 0.7134, 0.559], ["Ba", 0.6272, 0.3809, 0.7694], ["O", 0.4577, 0.8595, 0.2444], ["O", 0.9872, 0.0398, 0.4755], ["O", 0.2721, 0.416, 0.051], ["O", 0.2539, 0.9546, 0.2066]]}, "structure_after_r2scan": {"lattice_angstrom": [[12.607, -0.159, -0.126], [-0.159, 12.362, -0.123], [-0.126, -0.123, 11.978]], "sites_fractional": [["O", 0.0694, 0.648, 0.3429], ["Al", 0.1561, 0.9147, 0.1128], ["O", 0.1659, 0.4697, 0.2522], ["O", 0.6723, 0.4183, 0.5096], ["Al", 0.1698, 0.4933, 0.1106], ["Al", 0.6855, 0.604, 0.9962], ["O", 0.1407, 0.2191, 0.8529], ["Ba", 0.9414, 0.2774, 0.398], ["Al", 0.4666, 0.8935, 0.7145], ["O", 0.6646, 0.2513, 0.0117], ["O", 0.3547, 0.8124, 0.685], ["Ba", 0.189, 0.4352, 0.8526], ["Al", 0.9506, 0.831, 0.7442], ["Ba", 0.4607, 0.6596, 0.2002], ["O", 0.9377, 0.8574, 0.886], ["O", 0.9588, 0.9615, 0.6873], ["Al", 0.3269, 0.8729, 0.309], ["Al", 0.7268, 0.1549, 0.927], ["O", 0.789, 0.8464, 0.1538], ["O", 0.8218, 0.086, 0.0041], ["O", 0.5118, 0.3126, 0.1868], ["O", 0.777, 0.6002, 0.1139], ["O", 0.0818, 0.4323, 0.4581], ["O", 0.0671, 0.7721, 0.6864], ["O", 0.3756, 0.6962, 0.003], ["Al", 0.5139, 0.0799, 0.8021], ["Ba", 0.3753, 0.1744, 0.5998], ["Ba", 0.4759, 0.6496, 0.8319], ["O", 0.5161, 0.0215, 0.6594], ["O", 0.2745, 0.7372, 0.3006], ["O", 0.7975, 0.1307, 0.5706], ["O", 0.0582, 0.4558, 0.0294], ["O", 0.955, 0.6157, 0.8055], ["Al", 0.3959, 0.4657, 0.632], ["Ba", 0.1773, 0.2168, 0.0798], ["Ba", 0.2168, 0.9097, 0.7933], ["Ba", 0.9288, 0.7478, 0.4712], ["O", 0.1685, 0.6652, 0.8728], ["O", 0.8472, 0.3536, 0.6173], ["O", 0.7882, 0.2081, 0.8024], ["Ba", 0.1927, 0.0786, 0.3688], ["O", 0.6716, 0.712, 0.3029], ["Al", 0.241, 0.7096, 0.9937], ["Ba", 0.9651, 0.675, 0.0183], ["O", 0.2917, 0.4964, 0.539], ["O", 0.4793, 0.2125, 0.7887], ["O", 0.7628, 0.6682, 0.8966], ["O", 0.8292, 0.5778, 0.4913], ["Ba", 0.982, 0.0689, 0.8894], ["Al", 0.1478, 0.7117, 0.2413], ["O", 0.7345, 0.2971, 0.2446], ["Ba", 0.2546, 0.7187, 0.5256], ["Al", 0.8231, 0.6419, 0.7701], ["Al", 0.634, 0.2451, 0.1551], ["O", 0.7453, 0.5443, 0.6979], ["O", 0.4599, 0.3586, 0.5512], ["Al", 0.1633, 0.448, 0.5743], ["Ba", 0.6463, 0.9293, 0.3022], ["O", 0.58, 0.8152, 0.7235], ["Al", 0.0572, 0.5031, 0.3348], ["O", 0.2206, 0.8504, 0.0022], ["O", 0.6197, 0.7174, 0.0613], ["Ba", 0.7335, 0.5026, 0.3043], ["Ba", 0.7247, 0.9644, 0.6849], ["O", 0.5147, 0.5144, 0.3682], ["O", 0.9863, 0.1849, 0.6734], ["O", 0.6006, 0.5038, 0.9424], ["Ba", 0.4175, 0.9536, 0.0611], ["Al", 0.7899, 0.4744, 0.5789], ["O", 0.3772, 0.1911, 0.3427], ["O", 0.1586, 0.0885, 0.6398], ["Al", 0.1248, 0.2149, 0.7096], ["O", 0.779, 0.9079, 0.4849], ["O", 0.3866, 0.4563, 0.7746], ["O", 0.1829, 0.3225, 0.6413], ["Al", 0.4445, 0.185, 0.2148], ["Al", 0.8505, 0.2262, 0.6725], ["Ba", 0.3436, 0.4012, 0.3314], ["Al", 0.0224, 0.0565, 0.6078], ["Al", 0.7222, 0.7237, 0.1705], ["Al", 0.0808, 0.6475, 0.7563], ["O", 0.2897, 0.9219, 0.4392], ["O", 0.0769, 0.8222, 0.188], ["O", 0.0909, 0.0245, 0.0612], ["Ba", 0.6467, 0.2167, 0.4164], ["Al", 0.5434, 0.4649, 0.4977], ["O", 0.634, 0.0559, 0.8733], ["O", 0.7918, 0.0884, 0.3442], ["Ba", 0.734, 0.8741, 0.9523], ["O", 0.5071, 0.5571, 0.6067], ["O", 0.1746, 0.6418, 0.1087], ["O", 0.4248, 0.9712, 0.8386], ["O", 0.9361, 0.4514, 0.282], ["Al", 0.8399, 0.0351, 0.4654], ["Ba", 0.9201, 0.0205, 0.1873], ["O", 0.1286, 0.5489, 0.6693], ["O", 0.8338, 0.7631, 0.6894], ["O", 0.0246, 0.2056, 0.2247], ["Ba", 0.4459, 0.3411, 0.9785], ["O", 0.5725, 0.1202, 0.2108], ["O", 0.3686, 0.1542, 0.0949], ["Ba", 0.9042, 0.3425, 0.1062], ["Ba", 0.6519, 0.7024, 0.5476], ["Ba", 0.6286, 0.3788, 0.7713], ["O", 0.4557, 0.8634, 0.2593], ["O", 0.9829, 0.0424, 0.4682], ["O", 0.2799, 0.4268, 0.0588], ["O", 0.2583, 0.9547, 0.21]]}, "run_times": ["r²SCAN and HSE06 on the channel's crystal in our DFT code (8 atoms): 44 s on 16 vCPUs (Intel Xeon).", "melt and quench of the insulator on the channel with PET-MAD, 10 runs (230 atoms): 974 to 2,464 s each on 16 vCPUs (AMD EPYC).", "r²SCAN relaxation of the stack in our DFT code, 10 runs (230 atoms): 240 to 545 s each on 16 vCPUs (AMD EPYC, Intel Xeon).", "melt, quench and vibrations of the glass with PET-MAD, on its energy's gradient, 6 runs (108 atoms): 2,000 to 3,455 s each on 4 vCPUs (AMD EPYC, Intel Xeon).", "r²SCAN relaxation of the glass in our DFT code, 6 runs (108 atoms): 243 to 555 s each on 16 vCPUs (AMD EPYC, Intel Xeon).", "levels of the glass in our DFT code, once with HSE06 and twice with dielectric-dependent PBE0, 6 runs (108 atoms): 201 to 757 s each on 16 vCPUs (AMD EPYC, Intel Xeon)."]}